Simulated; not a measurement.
{"formula": "La2Sb", "space_group": "I4/mmm", "property": "surface energy and work function", "of": {"face": "(1 0 1)", "termination": "half a plane of La, with La at 0.81 Å and Sb at 1.62 Å beneath it as cut"}, "method": {"name": "r²SCAN+rVV10 on a slab", "program": "dft", "known_error": "In our r²SCAN tests on four faces of Fe and Ni, work functions were 0.25 to 1.0 eV too low, and Fe's mean surface energy matched measurement; other magnets' are untested."}, "notes": ["The slab was started in the crystal's magnetic order, and no other was tried at the face.", "The surface stress is rough: in our test on one face of a metal, it went from 0.8 to 1.9 N/m with the mesh and the thickness.", "The cut leaves half of one plane on each side, and a face that ends in a whole plane can have very different values.", "The cut breaks 18.3 La–La (3.25 to 4.12 Å) and 13.7 La–Sb (3.36 to 3.40 Å) bonds per nm², for the two new faces together.", "The slab is bare and stoichiometric. A learned potential (PET-OMat) chose its cut and starting positions, from which r²SCAN+rVV10 relaxed it. A reconstruction may have been missed, and no other thickness was tried.", "The values leave out spin–orbit coupling."], "caution": "The crystal's structure or ground state is in some doubt; see the notes after the results.", "values": {"surface_energy_J_per_m2": 1.07, "work_function_eV": 2.84, "tensile_surface_stress_averaged_over_directions_N_per_m": 1.3, "outer_atoms_move_out_from_slab_middle_A": {"La": -0.03}}, "structure": {"cell": {"a": 4.602, "c": 18.406}, "sites": [["La", "4c", 0, 0.5, 0], ["La", "4e", 0, 0, 0.1813], ["Sb", "4e", 0, 0, 0.3637]], "relaxed_in": "r²SCAN+rVV10", "starting_structure": "a measured one from the Crystallography Open Database", "slab": {"atoms": 36, "thickness_A": 13.4, "surface_cell": {"a": 4.6, "b": 18.97, "gamma": 90.0}}}, "ground_state": {"method": "r²SCAN+rVV10", "program": "dft", "energy_above_hull_meV_per_atom": 0, "magnetic_order": "ferromagnetic", "kind_of_order_is_decided_in_this_method": false}, "notes_on_the_results": {"notes": ["Another cut of this face gives 1.07 J/m², as the mean of its two sides.", "The remaining notes are on the crystal's structure and ground state.", "The magnetic order is undecided, since the lowest states are too close to rank with confidence. DFT often gives a metal weak moments that the real one lacks, so this one's may not be real."]}, "run_times": {"this_property": ["The learned potential PET-OMat, first guess at the structure, which DFT may not use (6 atoms): 7 s on 4 vCPUs (Intel Xeon).", "The learned potential PET-OMat, screening and relaxations of candidate slabs, 3 runs (at most 96 atoms): from 23 s (1 face) to 2.0 min (12 faces) on 16 vCPUs, summing to 3.0 min.", "r²SCAN+rVV10 relaxation in a fixed cell, 5 runs (spin-polarised, cell with vacuum): from 74 s (12 atoms, 64 k-points, 4 steps) to 19 min (48 atoms, 12 k-points, 12 steps) on 16 vCPUs (Intel Xeon), summing to 45 min.", "r²SCAN+rVV10 single point, 10 runs (spin-polarised): from 35 s (12 atoms, 144 k-points, cell with vacuum) to 13 min (36 atoms, 36 k-points, cell with vacuum) on 16 vCPUs, summing to 55 min.", "Together these used 27 vCPU-hours.", "These runs were for 5 cuts of its faces together."]}}